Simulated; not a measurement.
{"property": "capture of carriers at a defect's level", "host": "β-Ga₂O₃", "formula": "Ga2O3", "space_group": "C2/m", "defect": "Ag on a site of Ga", "symbol": "Ag_Ga", "level": "(-1/-2)", "lies_on": "site 2 of Ga's 2 kinds (6 O at a mean 2.00 Å in the crystal)", "series": ["Capture at the levels of Ag_Ga in β-Ga₂O₃", "Capture at the (-1/-2) level of Ag_Ga in β-Ga₂O₃, alone and with a neighbouring defect", "Capture at the (-1/-2) level of defects on a site of Ga in β-Ga₂O₃", "Capture at the (-1/-2) level of Ag on a cation's site, in several hosts"], "method": "Every value is calculated by DFT, and not measured, in our plane-wave PAW DFT code. Each is under its method's name: the screened hybrid HSE06; DD-r²SCAN, which is r²SCAN with a share of 1/ε∞ = 0.265 of unscreened exact exchange; the middle-range hybrid HISS; or plain r²SCAN, whose gap is too narrow. The cell has 170 sites, on r²SCAN's lattice, with one mean-value k-point and smooth cutoffs centred on 510 eV (HSE06 and HISS) and 540 eV (DD-r²SCAN and r²SCAN). Each charge's start came from a search of many sites, shapes and spins in r²SCAN and HSE06. HSE06 relaxed those starts. To find two states that a downhill path joins, one charge's structure is then given the other charge and relaxed. Each method relaxed both states at those spins, and followed each along the line through the minima, with closed shells kept unpolarised. Lower electronic states were searched for at both minima's structures, and not at the other points. The points take a looser SCF tolerance than the default, which moved a test's energy by under 0.2 meV. Where the carrier leaves its orbital on the defect, the difference of the two curves is extended as a straight line. Levels have Kumagai and Oba's correction (Phys. Rev. B 89, 195205), and count from that method's own band edges. The ions beyond the cell are added, as a second vibration that a point charge displaces, to the relaxation energies, Huang–Rhys factors, light, barriers and cross-sections. Cross-sections follow Alkauskas, Yan and Van de Walle (Phys. Rev. B 90, 075202), on each method's anharmonic curves. All take HSE06's electron–phonon coupling with the bands within 26 meV of the edge, uncorrected for the cell's charge, and a point charge's Sommerfeld factor at HSE06's harmonic mean mass. That analysis is by our own code. There is no spin–orbit coupling, dispersion term, vibrational entropy or narrowing of the gap by vibrations.", "lab_check": {"result": "This kind missed most of the marks that were set before it was compared with measurements. Only its levels passed. The figures are HSE06's, mostly for Si, Ge and GaN, and no gate oxide or silicon nitride was checked.", "levels": "Passed in HSE06 and DD-r²SCAN, and missed in the other two. 55 of 57 were found, and missed by 0.13 eV on average (10% of the gap), and by up to 0.67. DD-r²SCAN's missed by 0.13, HISS's by 0.18 and r²SCAN's by 0.28. Differences within a host missed by 0.14 eV, which is 90% of their mean size, though those over 0.2 eV had the right sign in 93% of pairs. The only three in oxides (Ga₂O₃ and ZnO) were all about 0.4 eV too shallow (34 to 71% of their depth). HSE06's gaps of GaN and AlN are 8% too narrow, and the other hybrids' 5 to 16% too wide. Oxides' gaps may be further off.", "relaxation_energies": "Missed. 20 were too large by 0.17 eV on average (53% of the measured mean), as an offset and not a factor, and the other hybrids' were larger still. In GaN about 0.07 eV of that comes from how the measured ones are defined. Changes within a host were good to 28%, and those over 0.1 eV had the right sign in 96% of pairs. Ten phonon energies were 37% too low, largely as they leave out the ions beyond the cell.", "light": "Missed. All 16 energies were too low, by 0.45 eV on average (17%; DD-r²SCAN's missed by 12% and HISS's by 11%) and by up to 1.3 in ZnO, though changes over 0.2 eV within a host all had the right sign. Ten widths in GaN were within 11% on average, but their order was unreliable.", "cross_sections": "Missed badly. 30 of 44 got a value. The 16 that release under three times their relaxation energy were off by a median factor of 10, and by up to 10⁵. The other 14 were off by a median factor of about 6,000, and by up to 10¹⁰ or more, nearly all too low, as were all 7 at attractive centres.", "barriers": "Missed. The cross-sections' own had a value for only 11, which missed by 0.02 eV on average, or as much as their size. Of the 16 classical barriers on the curves, 8 were under 0.1 eV, and the rest were 0.12 to 2.3 eV. So a high barrier or a small cross-section here doesn't show that the real capture is slow."}, "known_error": "A random sample, of 69 levels of 25 defects, was repeated in HSE06 in a cell about twice as large, at one k-point. In gaps over 2 eV the levels moved by 0.3% of the gap on average, the relaxation energies by 1.5% of their mean and the barriers by 5% of theirs. In narrower gaps those were 1.3%, 7% and 27%, the last mostly in a few cases. Cross-sections typically moved under twofold, but at worst by over 10⁵ (in Ge). By the later, fuller set of those repeats, about one in nine distances between the minima, and one in seven Huang–Rhys factors, moved by 10% or more. Searching 26 crossings in all coordinates changed their barriers by about 20% of their mean, and lowered 5 by over 0.1 eV. In a small cell, VASP's HSE06 repeated 172 sums of the two relaxation energies to 0.3% of their mean in the wider gaps, and to 0.5% in the narrower. In one more it ended in another electronic state, and was 55% higher. A barrier that rests on an extended curve is rough. Searching 47 defects again, with three times the random moves, found a state that was over 0.1 eV lower at 5 of their 154 stable charges (3%), all in oxides.", "definitions": "Q is the mass-weighted distance along the straight line from the higher charge's minimum (x = 0) to the lower's (x = 1). A charge's relaxation energy is its energy at the other's structure above its own minimum. Its phonon energy is from the cell's curvature along Q about that minimum, and its Huang–Rhys factor counts the phonons in its relaxation. A barrier on the curves is the least classical energy at which the two states meet, with the carrier at its band's edge. Tunnelling or a crossing off the line can make a real activation energy far lower, and a repulsive centre's field adds to it. Marcus's is (released − λ)²/4λ, for the mean relaxation energy λ, where the two are within twofold. A capture is inverted if it releases more than the final charge's relaxation energy. Light's energies are vertical ones, between the level and that band's edge. They're given where they lie in the gap and both charges keep the carrier on the defect, and don't show that it glows. A width is at half height, for a Gaussian. It takes one vibration along the line for all those in the cell, and so is narrower than they would give wherever soft and stiff ones both take part. A cross-section is for direct capture by many phonons alone, into one final structure, and is the coefficient over √(3kT/m), with the density-of-states mass. It leaves out capture through excited or hydrogen-like states, other vibrations, Auger capture and light, so a real one can be far larger. The carrier is taken to be in its band, though many oxides trap holes by themselves. A host's atom between the sites, with an empty site beside it, has sometimes just swung aside by about 1 Å, with its bonds whole. A small v is a vacancy.", "notes_with_values_in_HSE06_unless_they_name_another_method": ["In this host HSE06 traps a hole with no defect, about 0.24 eV from its band's edge. So a defect binds one only by as much as its level is deeper than that."], "band_gap_eV": {"HSE06": 4.21, "DD-r²SCAN": 5.54, "HISS": 5.39, "r²SCAN": 3.02}, "level_above_valence_band_eV": {"HSE06": 3.41, "DD-r²SCAN": 4.1, "HISS": 4.03, "r²SCAN": 2.69}, "distance_between_the_minima_u½Å": {"HSE06": 3.89, "DD-r²SCAN": 3.63, "HISS": 3.53, "r²SCAN": 4.0}, "longest_move_of_an_atom_Å": {"HSE06": 0.31, "DD-r²SCAN": 0.3, "HISS": 0.3, "r²SCAN": 0.33}, "part_of_each_relaxation_energy_from_ions_beyond_the_cell_eV": 0.3, "states": [{"charge": -1, "net_spin_μB": 1, "structure_in_HSE06": "One Ag lies on a 6-fold site of Ga, with 6 O at 2.08 to 2.41 Å.", "relaxation_energy_eV": {"HSE06": 1.29, "DD-r²SCAN": 1.35, "HISS": 1.41, "r²SCAN": 1.15}, "phonon_energy_meV": {"HSE06": 26, "DD-r²SCAN": 28, "HISS": 30, "r²SCAN": 23}, "Huang_Rhys_factor": {"HSE06": 42.0, "DD-r²SCAN": 41.0, "HISS": 41.0, "r²SCAN": 41.0}}, {"charge": -2, "net_spin_μB": 0, "structure_in_HSE06": "One Ag lies 0.34 Å from a 6-fold site of Ga, with 6 O at 2.21 to 2.55 Å.", "relaxation_energy_eV": {"HSE06": 1.29, "DD-r²SCAN": 1.35, "HISS": 1.41, "r²SCAN": 1.09}, "phonon_energy_meV": {"HSE06": 23, "DD-r²SCAN": 25, "HISS": 27, "r²SCAN": 21}, "Huang_Rhys_factor": {"HSE06": 46.0, "DD-r²SCAN": 45.0, "HISS": 46.0, "r²SCAN": 41.0}}], "electron_capture": {"reaction": "Ag_Ga(-1) + e⁻ → Ag_Ga(-2)", "centre": "repulsive", "energy_released_eV": {"HSE06": 0.8, "DD-r²SCAN": 1.44, "HISS": 1.36, "r²SCAN": 0.33}, "barrier_on_the_curves_eV": {"HSE06": 0.05, "DD-r²SCAN": 0.0, "HISS": 0.0}, "Marcus's_barrier_eV": {"HSE06": 0.05, "DD-r²SCAN": 0.0, "HISS": 0.0, "r²SCAN": 0.14}, "emitted_light_eV": {"DD-r²SCAN": 0.09}, "absorbed_light_that_frees_the_carrier_eV": {"HSE06": 2.09, "DD-r²SCAN": 2.79, "HISS": 2.77, "r²SCAN": 1.48}, "doubts_on_the_cross_section": "With the coupling at Ag_Ga(-1) instead, HSE06 gives 9.4e-19 cm².", "direct_multiphonon_cross_section_at_300_K_cm²": {"HSE06": 1.2e-17, "DD-r²SCAN": 7.3e-17, "HISS": 6.6e-17, "r²SCAN": 2.3e-19}, "its_range_among_the_hybrids_in_decades": 0.8, "in_HSE06": {"coupling_eV_per_u½Å": 0.013, "coupling_taken_at": "Ag_Ga(-2)", "Sommerfeld_factor_at_300_K": 0.029, "coefficient_at_300_K_cm³_per_s": 2.7e-10, "cross_section_cm²": {"150 K": 2.6e-18, "450 K": 2.4e-17}, "its_activation_energy_near_300_K_eV": 0.05}}, "hole_capture": {"reaction": "Ag_Ga(-2) + h⁺ → Ag_Ga(-1)", "centre": "attractive", "energy_released_eV": {"HSE06": 3.41, "DD-r²SCAN": 4.1, "HISS": 4.03, "r²SCAN": 2.69}, "barrier_rests_on_an_extended_curve_in": "HSE06, DD-r²SCAN and HISS", "Marcus's_barrier_eV": {"HSE06": 0.87, "DD-r²SCAN": 1.41, "HISS": 1.22, "r²SCAN": 0.55}, "emitted_light_eV": {"HSE06": 2.12, "DD-r²SCAN": 2.76, "HISS": 2.62, "r²SCAN": 1.55}, "its_width_at_0_K_eV": {"HSE06": 0.49, "DD-r²SCAN": 0.51, "HISS": 0.52, "r²SCAN": 0.46}, "absorbed_light_that_frees_the_carrier_eV": {"DD-r²SCAN": 5.45}, "doubts_on_the_cross_section": "With the coupling at Ag_Ga(-2) instead, HSE06 gives under 1e-24 cm². An attractive centre often captures much faster through its hydrogen-like states.", "direct_multiphonon_cross_section_at_300_K_cm²": {"HSE06": 4.7e-23, "DD-r²SCAN": "under 1e-24", "HISS": "under 1e-24", "r²SCAN": 8.5e-19}, "in_HSE06": {"coupling_eV_per_u½Å": 0.035, "coupling_taken_at": "Ag_Ga(-1)", "Sommerfeld_factor_at_300_K": 56.0, "coefficient_at_300_K_cm³_per_s": 2.8e-16, "cross_section_cm²": {"150 K": 2e-24, "450 K": 1.5e-21}, "its_activation_energy_near_300_K_eV": 0.18}}, "agreement_between_methods": {"the_level_lies": {"in the gap's upper half": "HSE06, DD-r²SCAN, HISS and r²SCAN"}, "the_lower_barrier_on_the_curves_is": {"the electron's": "HSE06, DD-r²SCAN, HISS and r²SCAN"}, "the_electron's_capture_is": {"not inverted": "HSE06, HISS and r²SCAN", "inverted": "DD-r²SCAN"}, "the_hole's_capture_is": {"inverted": "HSE06, DD-r²SCAN, HISS and r²SCAN"}, "range_of_λ_among_the_hybrids_as_percent_of_its_mean": 9}, "atoms_in_HSE06": {"orbital_that_takes_the_carrier": "By Löwdin's projections at x = 0.5 and one k-point, which can make like atoms differ, it has 52% on Ag1 (mostly d), 12% on O2 (mostly p), 11% on O3 (mostly p), 11% on O1 (mostly p) and 5% on O4 (mostly p), and 1% on the half of the atoms that is furthest from the defect.", "bonds_and_near_distances_that_change_most_Å_from_-1_to_-2": ["O4–Ag1 2.243 → 2.544", "O2–Ag1 2.142 → 2.382", "O6–Ag1 2.412 → 2.551", "O1–Ag1 2.080 → 2.214", "O3–Ag1 2.144 → 2.258", "Ga1–O2 2.066 → 1.979"], "columns": "atom | place at x = 0, in Å from the defect's middle | move to x = 1, in Å | moments at x = 0 and 1, in μB | Bader charges likewise", "nearest_atoms": ["Ag1 | 0.00 0.00 0.00 | 0.05 -0.01 -0.30 | 0.55 0.00 | 1.08 0.63", "O1 | -2.04 -0.01 -0.38 | -0.12 0.00 0.09 | 0.09 0.00 | -1.27 -1.32", "O2 | 1.99 -0.02 0.80 | 0.12 0.01 0.11 | 0.12 0.00 | -1.27 -1.33", "O3 | 0.45 -1.73 -1.19 | 0.18 -0.22 -0.12 | 0.12 0.00 | -1.26 -1.31", "O4 | -0.13 1.67 1.49 | 0.02 0.07 0.04 | 0.08 0.00 | -1.30 -1.33", "O6 | -0.12 -1.81 1.59 | 0.01 0.04 -0.06 | 0.00 0.00 | -1.33 -1.33", "Ga1 | 1.72 -1.56 2.15 | -0.01 0.04 -0.03 | 0.00 0.00 | 2.05 2.05"]}, "curves_in_HSE06": {"columns": "x | Q in u½Å | the cell's energy in eV above its own minimum, of Ag_Ga(-1) | of Ag_Ga(-2). Brackets mark a point that the curve leaves out, as one charge's electrons are changing their state there or before it, and a dash one that wasn't obtained.", "points": ["-1.33 | -5.18 | 2.619 | –", "-1.00 | -3.90 | 1.418 | (3.745)", "-0.68 | -2.64 | 0.619 | 2.701", "-0.35 | -1.37 | 0.158 | 1.800", "0.00 | 0.00 | 0.000 | 0.988", "0.25 | 0.97 | 0.072 | 0.556", "0.50 | 1.94 | 0.275 | 0.246", "0.75 | 2.92 | 0.590 | 0.061", "1.00 | 3.89 | 0.996 | 0.000", "1.38 | 5.35 | 1.734 | 0.138", "1.79 | 6.95 | (2.702) | 0.596", "2.21 | 8.59 | – | 1.395", "2.66 | 10.34 | – | 2.596"]}, "host_crystal": {"primitive_cell_Å": ["0.0000 3.0398 0.0000", "-1.3888 0.0000 5.6410", "6.1283 -1.5199 0.0022"], "supercell_matrix": [[-2, -2, -1], [-4, 1, 0], [1, -1, -2]], "nearest_image_Å": 12.6, "means_over_directions_in_r²SCAN": {"optical_permittivity": 3.78, "static_permittivity": 11.0, "mean_longitudinal_optical_phonon_meV": 80}, "masses_of_one_band_and_valley_in_HSE06": {"electron": {"density_of_states": 0.27, "harmonic_mean": 0.27}, "hole": {"density_of_states": 3.7, "harmonic_mean": 3.6}}}, "run_times": ["HSE06 relaxation and search for lower electronic states in our DFT code, 3 runs (170 atoms): 20 to 41 s each on one H100.", "HSE06 in our DFT code: both charges' relaxations, the points of both curves, and the searches for lower electronic states (170 atoms): 202 s on one H100.", "HSE06 relaxation of the perfect supercell, and band edges in the primitive cell, in our DFT code (170 atoms): 19 s on one H200.", "HSE06 electron–phonon couplings with the band edges in our DFT code (170 atoms): 175 s on one H100.", "DD-r²SCAN in our DFT code: both charges' relaxations, the points of both curves, and the searches for lower electronic states (170 atoms): 381 s on one H100.", "DD-r²SCAN relaxation of the perfect supercell, and band edges in the primitive cell, in our DFT code (170 atoms): 17 s on one H200.", "HISS in our DFT code: both charges' relaxations, the points of both curves, and the searches for lower electronic states (170 atoms): 267 s on one H100.", "HISS relaxation of the perfect supercell, and band edges in the primitive cell, in our DFT code (170 atoms): 51 s on one H200.", "r²SCAN in our DFT code: both charges' relaxations, the points of both curves, and the searches for lower electronic states (170 atoms): 677 s on 32 vCPUs (AMD EPYC).", "r²SCAN relaxation of the perfect supercell, and band edges in the primitive cell, in our DFT code (170 atoms): 20 s on 32 vCPUs (AMD EPYC)."]}